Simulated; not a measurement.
{"formula": "Ni9ZnSi2", "space_group": "P4/mmm", "property": "Bader charges", "method": {"name": "r²SCAN, with Bader's analysis of the density", "program": "our DFT code", "known_error": "In our tests on over 100 crystals, our DFT code's and VASP's mean charges of an element differed by 0.01 e in the median, and by about 0.3 e at most, in perchlorates, where our DFT code's match a calculation with all the electrons."}, "notes": ["A Bader charge is not an oxidation state: in a salt it's usually smaller, and in an alloy it also counts how the atoms share the space.", "Our own script averages the atoms' charges, and gives any maximum of the density on a bond between two like atoms of a non-metal or metalloid to those atoms.", "Electrons between the atoms, as in an electride, count as an atom's unless the density has a maximum there.", "The remaining notes are on the crystal's structure and ground state.", "r²SCAN can give a metal moments that are too large, or that the real one lacks, and can choose the wrong order."], "structure": {"cell": {"a": 3.489, "c": 10.465}, "sites": [["Ni", "1a", 0, 0, 0], ["Ni", "2e", 0, 0.5, 0.5], ["Ni", "2g", 0, 0, 0.3371], ["Ni", "4i", 0, 0.5, 0.173], ["Zn", "1c", 0.5, 0.5, 0], ["Si", "2h", 0.5, 0.5, 0.3323]], "relaxed_in": "r²SCAN", "starting_structure": "a calculated one, made by putting other elements into a structure from the Materials Project or the Crystallography Open Database and relaxing it with the learned potential PET-OMat"}, "values": {"mean_charges_e": {"Ni": -0.14, "Zn": 0.32, "Si": 0.46}, "mean_basin_volumes_Å3": {"Ni": 10.6, "Zn": 10.4, "Si": 10.7}}, "ground_state": {"method": "r²SCAN", "program": "our DFT code", "energy_above_hull_meV_per_atom": 9, "magnetic_order": "ferromagnetic"}, "run_times": {"this_property": ["Our DFT code, r²SCAN single point with Bader charges (12 atoms, 726 k-points, spin-polarised): 66 s on 16 vCPUs (AMD EPYC)."]}}